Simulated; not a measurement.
{"formula": "C4H2Cl2N4O3", "space_group": "P2_1/c", "property": "orbital make-up of the electronic states", "method": {"name": "r²SCAN+rVV10, with Löwdin's projections of the states", "program": "our DFT code", "known_error": "In our tests on 61 crystals, our DFT code and VASP agreed within 0.05 eV on a centre and 1 point on a share nine times in ten, but another choice of orbitals often changes a share by 10 to 60% of itself, and typically moves a centre by 0.1 eV, or by 0.3 for an early metal's d and 0.7 for a metal's p."}, "notes": ["Our DFT code projects the states on free atoms' orbitals, made orthogonal by Löwdin's method, and our own script averages over energy, so counts and shares are approximate.", "A shell's centre is the mean energy of the middle 80% of its filled states, over all its element's atoms, and its marks are the means around their 10% and 90% points. Its count includes its share of the bonds, so a formally empty shell has one too.", "Energies are from the valence-band top, and states are counted down to −12 eV. A shell may have gaps between its marks, so its centre is a mean and needn't be a level. Weight in a distant band can pull a mark far out, and the centre too.", "The shares of the highest filled and the lowest empty state are means over any states that are degenerate with them. Those within 0.3 eV can differ, since a flatter band nearby can outweigh that state.", "The rest of the states lies in shells that aren't named, such as most elements' outer s, or in no orbital, as between the atoms.", "The remaining notes are on the crystal's structure and ground state.", "In a crystal of molecules, the gap in r²SCAN+rVV10 was typically 35 to 45% narrower than by G₀W₀ in our tests."], "caution": "Some of these results are doubtful; see the notes after them.", "structure": {"cell": {"a": 8.023, "b": 11.23, "c": 10.717, "beta": 128.44}, "sites": [["C", "4e", 0.0536, 0.223, 0.0447], ["C", "4e", 0.076, 0.6733, 0.9895], ["C", "4e", 0.2419, 0.6252, 0.1431], ["C", "4e", 0.3288, 0.6667, 0.3025], ["H", "4e", 0.1385, 0.0756, 0.857], ["H", "4e", 0.3944, 0.5733, 0.5911], ["O", "4e", 0.1693, 0.0906, 0.9597], ["O", "4e", 0.199, 0.5148, 0.9634], ["O", "4e", 0.408, 0.6392, 0.5393], ["N", "4e", 0.0468, 0.1858, 0.929], ["N", "4e", 0.0519, 0.604, 0.8813], ["N", "4e", 0.3201, 0.5958, 0.3909], ["N", "4e", 0.3148, 0.5292, 0.1241], ["Cl", "4e", 0.2026, 0.1619, 0.2318], ["Cl", "4e", 0.4438, 0.6943, 0.8574]], "relaxed_in": "r²SCAN+rVV10", "starting_structure": "a measured one from the Crystallography Open Database"}, "values": {"filled_shells": {"C 2p": {"electrons_per_atom": 2.4, "centre_eV": -5.88, "lower_mark_eV": -11.0, "upper_mark_eV": -1.3}, "H 1s": {"electrons_per_atom": 0.3, "centre_eV": -7.57, "lower_mark_eV": -10.9, "upper_mark_eV": -4.0}, "O 2p": {"electrons_per_atom": 4.3, "centre_eV": -4.92, "lower_mark_eV": -9.1, "upper_mark_eV": -0.6}, "N 2p": {"electrons_per_atom": 3.1, "centre_eV": -3.93, "lower_mark_eV": -8.7, "upper_mark_eV": -0.8}, "Cl 3p": {"electrons_per_atom": 5.0, "centre_eV": -2.72, "lower_mark_eV": -6.6, "upper_mark_eV": -0.9}}, "shares_within_0.3_eV_of_the_valence_band_top_percent": {"O 2p": 36, "N 2p": 24, "C 2p": 20, "Cl 3p": 19, "the rest": 2}, "shares_within_0.3_eV_of_the_conduction_band_bottom_percent": {"N 2p": 60, "C 2p": 19, "O 2p": 17, "Cl 3p": 1, "the rest": 3}, "shares_of_the_highest_filled_state_percent": {"O 2p": 38, "N 2p": 24, "Cl 3p": 19, "C 2p": 18, "the rest": 1}, "shares_of_the_lowest_empty_state_percent": {"N 2p": 60, "C 2p": 19, "O 2p": 16, "Cl 3p": 1, "the rest": 3}}, "ground_state": {"method": "r²SCAN+rVV10", "program": "our DFT code", "energy_above_hull_meV_per_atom": 591, "magnetic_order": "none"}, "notes_on_the_results": {"notes": ["What a shell has below the lowest energy that is counted, as in the 2s bands of N, O and F, is left out, so its count can be short. That limit may run through a band here, so the marks and centres of C 2p and H 1s may depend on it."]}, "run_times": {"this_property": ["Our DFT code, r²SCAN+rVV10 single point with density of states (60 atoms, 36 k-points, 245-point k-mesh for the density of states): 3.0 min on 16 vCPUs (Intel Xeon)."]}}